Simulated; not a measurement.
{"formula": "AgScP2S6", "space_group": "P-31c", "property": "point defect", "of": {"defect": "As on S's site"}, "method": {"name": "HSE06 supercell at one k-point, with the atoms held where r²SCAN+rVV10 left them after a search in PBEsol, and corrected for its size", "program": "VASP 6.6.1, with our DFT code for the band gap and the permittivities, and pydefect 0.10.1 for the correction", "known_error": "Only two deep acceptors' levels were checked, which were 0.06 and 0.13 eV deeper than measured."}, "notes": ["Charges from +1 to −1 were calculated, in a supercell of 60 atoms whose images lie 10.7 Å apart. There, at one mean-value k-point, away from Γ, VASP relaxed seven defect structures with PBEsol, and then, with r²SCAN+rVV10, the best at each charge that the defect held. A relaxation stops, often at its first step in the second functional, once it is predicted to gain under 4 meV more in the first or 8 meV in the second, and that gain is counted. One that runs out of steps may have up to 50 meV left. The size correction (after Kumagai and Oba) uses a static permittivity of 5.4 to 12.4 by axis.", "Only the nearest neighbours are listed, so longer bonds may be left out.", "The remaining notes are on the crystal's structure and ground state.", "r²SCAN+rVV10 puts Cu's and Ag's filled d levels too high, so such a compound's gap is typically 0.6 to 1.1 eV too narrow, and can close."], "caution": "Some of these results are doubtful; see the notes after them.", "structure": {"cell": {"a": 6.163, "c": 12.914}, "sites": [["Ag", "2c", "1/3", "2/3", 0.25], ["Sc", "2a", 0, 0, 0.25], ["P", "4f", "1/3", "2/3", 0.6644], ["S", "12i", 0.0303, 0.3383, 0.6209]], "relaxed_in": "r²SCAN+rVV10", "starting_structure": "a measured one from the Crystallography Open Database"}, "values": {"host_band_gap_eV": 2.96, "stable_charges": [1, 0, -1], "transition_levels": [{"charges": "+1/0", "above_valence_band_eV": 0.41, "below_conduction_band_eV": 2.55}, {"charges": "0/-1", "above_valence_band_eV": 1.38, "below_conduction_band_eV": 1.59}]}, "ground_state": {"method": "r²SCAN+rVV10", "program": "our DFT code", "energy_above_hull_meV_per_atom": 0, "magnetic_order": "none"}, "notes_on_the_results": {"notes": ["VASP then ran HSE06 on four of the defect's structures and on the perfect cell, with the atoms held. Those are the states that were stable in r²SCAN or might become so, and the hybrid hasn't tested any other charge. The valence-band top is the perfect cell's highest level, moved by r²SCAN's step from its k-point to the true top, and the gap of 3.0 eV is HSE06's by our DFT code.", "As the Fermi level rises through the gap, the defect's charge goes from +1 to 0, then −1. (+1/0) lies 0.41 eV above the valence-band top and 2.55 eV below the conduction-band bottom. (0/−1) lies 1.38 eV above the valence-band top and 1.59 eV below the conduction-band bottom.", "Counting from the valence-band top, the study from r²SCAN+rVV10's energies, in the same gap, has (+1/0) at 0.60 eV; (0/−1) at 1.40 eV.", "At a charge of −1, it has 1 P at 2.19 Å, 1 Ag at 2.58 Å and 1 Sc at 2.65 Å, where S had 1 P at 2.03 Å, 1 Sc at 2.60 Å and 1 Ag at 2.78 Å, and lies 0.3 Å off the site. At a charge of 0, with one unpaired electron and 67% of the atoms' spin on one As and one Ag, it has 1 P at 2.24 Å and 1 Ag at 2.71 Å, where S had 1 P at 2.03 Å and 1 Ag at 2.78 Å. At a charge of +1, it has 1 P at 2.29 Å and 1 Ag at 2.63 Å, where S had 1 P at 2.03 Å and 1 Ag at 2.78 Å, and lies 0.3 Å off the site.", "HSE06 often makes so wide a gap too narrow, by a few tenths of an eV or, in the widest, by over 2 eV, so levels may lie further from one edge or both than is given, and one just inside the true gap may be missed."]}, "run_times": {"this_property": ["Our DFT code, r²SCAN single point, 2 runs (20 atoms): 9 s (32 k-points) and 14 s (108 k-points) on 4 vCPUs (AMD EPYC).", "Our DFT code, r²SCAN single point with band energies, 3 runs (20 atoms, 32 k-points): from 7 s (bands at 31 k-points) to 9 s (bands at 26 k-points) on 16 vCPUs (AMD EPYC), summing to 24 s.", "Our DFT code, r²SCAN single point with band energies (20 atoms, 75 k-points, bands at 4 k-points): 10 s on 4 vCPUs (AMD EPYC).", "Our DFT code, HSE06 single point with band energies (20 atoms, 32 k-points, bands at 4 k-points): 1.7 min on 16 vCPUs (AMD EPYC).", "Our DFT code, r²SCAN DFPT Γ-point phonons, permittivity and Born charges with their ground state (20 atoms, 48 k-points, further k-points of its own for the field's response): 64 s on 16 vCPUs (AMD EPYC).", "pydefect, finite-size charge corrections, 30 runs: 2 to 5 s each on 4 vCPUs (AMD EPYC), summing to 89 s.", "Its runs, timed or not, include those on the perfect crystal, and the semilocal search for the defect's structures."]}}